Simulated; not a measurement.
{"formula": "PbCrO4", "space_group": "P2_1/c", "property": "an insulator's optical gap, which is its quasiparticle gap less the exciton's binding", "method": {"name": "G₀W₀ with the Bethe–Salpeter equation, starting from the crystal as relaxed in r²SCAN", "program": "dft", "as_run": ["Optical gap by G₀W₀ and the Bethe–Salpeter equation, in the DFT code, from r²SCAN's states on its structure from r²SCAN. Spin–orbit coupling, phonons and the ions' screening are left out."], "by_quantity": ["optical gap: G₀W₀ and the Bethe–Salpeter equation, for the lowest exciton, which may be dark or indirect; estimated for the indirect exciton, with the direct one at 2.58 eV"], "in_general": "The lowest singlet exciton's binding energy is taken off G₀W₀'s gap from r²SCAN. Spin–orbit coupling, phonons and the ions' screening are left out. The result missed 45 measured optical gaps above 3 eV by 0.4 eV on average, against HSE06's 0.8. It averaged 0.3 eV too low above 5 eV. Those tests extrapolated the basis, where this calculation takes the DFT code's correction for it, and their errors needn't hold where compact d or f levels form a band edge. The DFT code calculates the quasiparticle levels and solves the equation. Our own scripts extrapolate both in k-points, apply the DFT code's correction for the incomplete basis, subtract the binding from the gap, and use the Wannier–Mott formula for an exciton that is too wide.", "caveats": ["No parameter was fitted to measurement, but r²SCAN is G₀W₀'s usual start here because it came nearest to measured gaps in tests, which may have included this crystal."]}, "notes": ["Optical gap by G₀W₀ and the Bethe–Salpeter equation, in the DFT code, from r²SCAN's states on its structure from r²SCAN. Spin–orbit coupling, phonons and the ions' screening are left out."], "caution": "Some of these results are doubtful; see the notes after them.", "values": {"optical_gap_by_G₀W₀_and_the_Bethe–Salpeter_equation_in_eV": "2.52 (estimated for the indirect exciton, with the direct one at 2.58 eV)", "energy_of_the_lowest_direct_exciton_by_G₀W₀_and_the_Bethe–Salpeter_equation_in_eV": 2.58, "excess_of_the_least_direct_gap_over_the_band_gap_by_G₀W₀_before_the_exciton_in_eV": 0.06, "binding_energy_of_the_exciton_that_the_optical_gap_counts_in_eV": 0.73, "band_gap_by_G₀W₀_before_the_exciton_in_eV": 3.25, "is_found_to_have_a_dark_or_weak_lowest_exciton_with_no_bright_line_within_0.4_eV_(counted_as_no_if_its_brightness_isn't_calculated)": false}, "structure": {"cell": {"a": 6.805, "b": 7.437, "c": 8.741, "beta": 127.18}, "sites": [["Pb", "4e", 0.1803, 0.1406, 0.2825], ["Cr", "4e", 0.3206, 0.6649, 0.2013], ["O", "4e", 0.1437, 0.6556, 0.6267], ["O", "4e", 0.1936, 0.509, 0.2486], ["O", "4e", 0.3472, 0.5995, 0.0333], ["O", "4e", 0.3983, 0.2113, 0.1125]], "relaxed_in": "r²SCAN", "starting_structure": "a measured one from the Crystallography Open Database"}, "notes_on_the_results": {"notes": ["Band gap by G₀W₀: 3.25 eV, indirect, from a point near k = (0.45, 0, −0.29) to the zone-boundary point k = (0.5, 0, 0). At their nearest, the two edges' k-points lie 0.30 Å⁻¹ apart. The least direct gap is 3.31 eV, at the zone-boundary point k = (0.5, 0, 0). Here k is in the reciprocal axes of the conventional cell.", "On r²SCAN's bands, all moved by one shift, the equation binds the lowest singlet exciton by 0.77 eV below the least direct gap, with an electronic permittivity of 4.50 in the random-phase approximation, after numerical corrections to the 0.71 and 0.72 eV that meshes of 24 and 48 k-points give. On G₀W₀'s own levels, by a run on a coarse mesh, that becomes 0.73 eV.", "The lowest singlet is dark, with an oscillator strength under 0.0001 per nm³. It sets the optical gap all the same, since it can still absorb a little, by itself or with a phonon. Where the first bright line lies isn't settled.", "Optical gap: 2.52 eV, with a numerical error of about 0.25 eV. That error's share from the basis isn't measured for this crystal, but is taken as 40% of G₀W₀'s correction for it, and at least 0.25 eV. The optical gap is an estimate of the indirect exciton's energy. Only the direct exciton is calculated, which lies at 2.58 eV, and the indirect one is taken to be bound as strongly. A compact exciton gains less from an indirect gap, so the real edge may lie somewhat higher. Light makes an indirect exciton only with a phonon, so absorption begins weakly.", "The compact d levels of Cr converge very slowly with the basis in GW, so where they form a band edge, the gap rests on the DFT code's correction for that basis, and may be off by a few tenths of an eV. But its accuracy isn't established for Cr, where the error may be larger. Spin–orbit coupling narrows r²SCAN's gap by 0.07 eV, which isn't included."], "on_the_method": {"caveats": ["The optical gap is an estimate of the indirect exciton's energy.", "The compact d levels of Cr converge very slowly with the basis in GW, so where they form a band edge, the gap rests on the DFT code's correction for that basis, and may be off by a few tenths of an eV. But its accuracy isn't established for Cr, where the error may be larger."], "uncertainty_of_the_calculation": {"optical gap": "0.25 eV"}}}, "run_times": {"this_calculation": ["G₀W₀@r²SCAN quasiparticle energies with their ground state, 2 runs (24 atoms, 904 bands, 100 eV screening cutoff): 4.0 min (2×2×2 k-mesh) and 11 min (20 k-points) on 16 vCPUs (AMD EPYC).", "G₀W₀@r²SCAN quasiparticle energies without the basis correction, with their ground state (24 atoms, 20 k-points, 904 bands, 100 eV screening cutoff): 46 s on 16 vCPUs (Intel Xeon).", "G₀W₀@r²SCAN quasiparticle energies with the basis correction, with their ground state (24 atoms, 20 k-points, 597 bands, 101 eV screening cutoff): 49 s on 16 vCPUs (Intel Xeon).", "r²SCAN single point with band energies, 2 runs (24 atoms, 36 k-points): 16 s (bands at 5 k-points) and 23 s (bands at 2 k-points) on 4 vCPUs.", "r²SCAN single point with band energies, 3 runs (24 atoms, 120 k-points): from 10 s (bands at 15 k-points) to 28 s (bands at 1 k-point) on 16 vCPUs, summing to 54 s.", "r²SCAN DFPT permittivity and Born charges with their ground state (24 atoms, 72 k-points, 288-point k-mesh for the field's response in a reduced basis): 7.2 min on 16 vCPUs (AMD EPYC).", "BSE@r²SCAN singlet and triplet excitons with their ground state and RPA screening, 3 runs (24 atoms, 18 valence and 10 conduction bands, 283 empty bands in the screening, 50 eV screening cutoff): from 87 s (24 k-points) to 4.9 min (48 k-points) on 16 vCPUs, summing to 8.5 min.", "BSE@r²SCAN singlet and triplet excitons with their ground state and RPA screening (24 atoms, 24 k-points, 48 valence and 27 conduction bands, 924 empty bands in the screening, 110 eV screening cutoff): 14 min on 32 vCPUs (Intel Xeon).", "BSE@G₀W₀@r²SCAN singlet exciton with its quasiparticle energies and ground state (24 atoms, 24 k-points, 18 valence and 10 conduction bands, 800 empty bands in the screening, 100 eV screening cutoff): 17 min on 16 vCPUs (AMD EPYC).", "r²SCAN+SOC single point with band energies (24 atoms, 36 k-points, with a search for the band edges over many further k-points): 17 min on 16 vCPUs (Intel Xeon).", "Together these used 25 vCPU-hours."]}}